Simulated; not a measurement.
{"film": "amorphous In–Ga–Zn oxide (In:Ga:Zn = 2:3:1)", "defect": "one H in an oxygen vacancy", "method": "Plane-wave PAW DFT in VASP 6.6.1, with the potentials In_d, Ga_d_GW, Zn, O and H, at 450 eV, in a periodic amorphous cell of about 72 metal atoms, made self-consistent at the one k-point (¼, ¼, ¼). Each run begins with a rough one in PBEsol, which in a charged cell gives a BRMIX warning, as it starts from neutral atoms. Every run is a single point at a structure that r²SCAN relaxed in our DFT code, in a cell that a learned potential had quenched. A defect's structure is a minimum from a search about one site. It needn't be the lowest there, nor its charge the stable one. The cell has one defect for about 100 O, and a uniform background cancels any charge. Its O are matched to the perfect film's by the least movement, which also names any vacant site, and a distance from the defect is from the nearest of that site and its H. r²SCAN and LAK are meta-GGAs, and HSE06 is a screened hybrid. A hyperfine coupling, as ESR or ENDOR sees it, is between the cell's one unpaired electron and a nucleus, with the atoms at rest, scalar relativity and no spin–orbit coupling. It has an isotropic (Fermi contact) part and a dipolar one, and its principal values include both. The core's polarisation is included for O, and left out for the metals. The nuclear g-factors are 5.586 for ¹H, −0.758 for ¹⁷O, 1.231 for ¹¹⁵In, 1.344 for ⁶⁹Ga and 0.350 for ⁶⁷Zn, from PySCF's table. An atom's spin is that within its own sphere, so the atoms' spins add up to less than one, and H's small sphere holds only about 37% of a neutral H atom's. The spread is the share of the atoms over which the spin lies, by the participation ratio of their spins' sizes. The pattern's standard deviation is that in field of all the ESR lines together, resolved splittings included, from the couplings of all the cell's In, Ga and H, taken as those isotopes, over all directions, at a g of 2 and in a much greater field. It isn't one line's width, and where one nucleus gives most of it, ESR may see separate lines. In, Ga and Zn count as bonded to O within 2.65, 2.35 and 2.5 Å, and to H within 2.45, 2.2 and 2.25, and H to O within 1.3.", "film's_making": "The film is modelled by 8 cubic, periodic and stoichiometric cells of 174 atoms, with no surface and no hydrogen of their own. A learned potential cooled each from a melt, at 10 K/ps from 1,900 to 700 K, at no pressure. r²SCAN relaxed the cells to zero pressure, though a cube keeps a shear stress of about 1 GPa, and aged them: it put a vacancy (neutral, and +2) or a proton at each O, or a hydride beside each metal atom, relaxed, undid that and relaxed again, and kept any form that was over 0.04 eV lower with no O–O or metal–metal bond. A wider search can still find lower ones. A sputtered or ALD film isn't made so, and its structure may differ.", "known_errors": "Such a form is almost never the stable one, and many sites have none. Of about 2,100, 99% lay over the mean of the two neighbouring charges in HSE06, and a neutral H atom by 1.7 to 3.2 eV. In eight small radicals in r²SCAN, each element's largest principal values were on average within 3% of those of PySCF with all electrons. In another, whose spin lies in a p orbital of O, r²SCAN's isotropic part there was 50% too large, and HSE06's 4%. At a Zn with spin in its d shell, the core's term that is left out can exceed the isotropic coupling. In six defects' cells in r²SCAN, four k-points moved the largest isotropic coupling by at most 3%, though in three the gap closed, so a larger cell, which wasn't tried, might not hold the electron so. LAK's and HSE06's values are at r²SCAN's structure, and would differ at their own. No second code has repeated a film.", "lab_check": "Against the largest principal values at ten nuclei, of interstitial Zn in ZnSe, H in CaF₂, muonium in MgO and the radicals ZnH, GaO and InO, HSE06's median miss was 5%, with eight within 30%, which passes our bars of 15% and three quarters. r²SCAN's was 5%, and LAK's 6%. But the only Ga and In among them, in GaO and InO, were 46 and 68% too small in HSE06, 30 and 44% in r²SCAN, and 10 and 12% in LAK. We found no measured coupling of a vacancy, or in a film.", "series": "Hyperfine couplings: single H atoms in oxygen vacancies in amorphous In–Ga–Zn oxide (In:Ga:Zn = 2:3:1)", "cell": {"name": "cell 5, site 133", "atoms_with_no_defect": "In24 Ga36 Zn12 O102", "side_Å": 12.95, "film's_density_g/cm³": 5.81}, "charge": "0", "hydrogen_is": "H on metal", "metals_about_the_vacant_site_in_the_perfect_film": "In2GaZn", "atoms_within_4_Å_of_the_defect_or_described_below,_by_their_numbers_in_this_cell,_xyz_in_Å": "the vacant site: 0.69 0.06 -1.09; H 173: 0.00 0.00 0.00; Zn 68: 0.64 1.52 0.49; In 16: 1.34 -1.39 0.07; Ga 47: 2.83 -0.22 -2.06; O 91: -1.86 -1.56 -0.15; O 143: 2.13 0.32 1.21; In 10: -2.23 0.23 -1.07; O 105: -1.44 2.14 -0.65; O 138: -1.37 -0.37 -2.91; O 81: 0.59 -2.76 -1.36; O 149: 1.12 2.97 -0.69; O 86: -1.83 -0.16 2.44; Ga 51: -1.98 -1.87 1.64; O 92: -0.15 2.51 2.02; O 127: 2.80 1.10 -3.30; O 117: -0.12 -2.48 2.19; O 74: 0.00 2.52 -3.31; O 95: 4.09 -0.56 -0.69; Ga 46: -0.41 3.32 -1.65; O 137: 3.06 -1.72 -3.19; O 82: 3.78 2.15 -0.42; In 2: -1.29 -3.49 -0.95; Ga 26: 3.98 0.77 0.77; O 152: -3.62 1.13 0.67; Ga 39: 1.81 2.53 -3.83; O 101: 0.70 -0.04 3.89; In 21: -2.29 3.06 1.08; In 15: -1.43 1.28 -4.22", "about_this_form": ["In r²SCAN this form's highest filled level lies over the conduction edge or within 0.3 eV of it, so in a larger cell the band may take its electrons."], "electrons": "one more than O²⁻, OH⁻, H⁻ and H₂ need", "spin's_spread": {"r²SCAN": 0.04, "LAK": 0.039, "HSE06": 0.036}, "atom_with_the_most_spin_in_its_sphere": {"r²SCAN": "Ga 47", "LAK": "Ga 47", "HSE06": "Ga 47"}, "nuclei,_which_are_any_H_and_the_atoms_with_the_most_spin_or_contact_density": [{"nucleus": "¹H of atom 173", "neighbours_(and_how_many_O_each_metal_has)": "Zn at 1.72 Å (4 O), In at 1.93 Å (3 O); nearest O at 2.43 and 2.47 Å", "spin_in_s,_p_and_d": {"r²SCAN": "0.029 0.000 0.000", "LAK": "0.027 0.000 0.000", "HSE06": "0.026 0.000 0.000"}, "isotropic_coupling_MHz": {"r²SCAN": 113, "LAK": 105, "HSE06": 100}, "principal_values_MHz": {"r²SCAN": [110, 111, 117], "LAK": [103, 104, 109], "HSE06": [97, 98, 105]}}, {"nucleus": "⁶⁹Ga of atom 47", "neighbours": "O at 1.80, 1.89 and 1.89 Å; nearest metal In at 2.85 Å", "from_the_defect_Å": 2.37, "in_the_perfect_film": "O at 1.81, 1.88, 1.89 and 1.89 Å; nearest metal In at 2.91 Å", "moved_from_there_Å": 0.58, "spin_in_s,_p_and_d": {"r²SCAN": "0.081 0.099 0.015", "LAK": "0.085 0.101 0.014", "HSE06": "0.083 0.103 0.017"}, "isotropic_coupling_MHz": {"r²SCAN": 1565, "LAK": 1624, "HSE06": 1567}, "principal_values_MHz": {"r²SCAN": [1494, 1498, 1703], "LAK": [1548, 1551, 1774], "HSE06": [1494, 1497, 1710]}}, {"nucleus": "¹⁷O of atom 95", "neighbours_(and_how_many_O_each_metal_has)": "Ga at 1.89 Å (3 O), Ga at 1.98 Å (5 O), Zn at 2.04 Å (4 O), Zn at 2.24 Å (5 O)", "from_the_defect_Å": 3.48, "in_the_perfect_film": "Ga at 1.88 Å (4 O), Ga at 1.93 Å (5 O), Zn at 2.17 Å (5 O), In at 2.29 Å (6 O)", "moved_from_there_Å": 0.82, "spin_in_s,_p_and_d": {"r²SCAN": "0.007 0.099 0.000", "LAK": "0.008 0.101 0.000", "HSE06": "0.008 0.099 0.000"}, "isotropic_coupling_MHz": {"r²SCAN": -65, "LAK": -69, "HSE06": -64}, "principal_values_MHz": {"r²SCAN": [-45, -46, -105], "LAK": [-50, -50, -107], "HSE06": [-43, -44, -104]}}, {"nucleus": "¹¹⁵In of atom 16", "neighbours": "O at 2.12, 2.13 and 2.20 Å; H at 1.93 Å; nearest metal Ga at 2.85 Å", "from_the_defect_Å": 1.93, "in_the_perfect_film": "O at 2.14, 2.16, 2.19, 2.24, 2.29 and 2.56 Å; nearest metal Ga at 2.91 Å", "moved_from_there_Å": 0.24, "spin_in_s,_p_and_d": {"r²SCAN": "0.024 0.050 0.016", "LAK": "0.021 0.055 0.015", "HSE06": "0.030 0.055 0.016"}, "isotropic_coupling_MHz": {"r²SCAN": 723, "LAK": 669, "HSE06": 812}, "principal_values_MHz": {"r²SCAN": [658, 664, 848], "LAK": [599, 605, 802], "HSE06": [740, 746, 949]}}, {"nucleus": "¹⁷O of atom 127", "neighbours_(and_how_many_O_each_metal_has)": "Ga at 1.80 Å (3 O), Ga at 1.81 Å (4 O)", "from_the_defect_Å": 3.23, "in_the_perfect_film": "Ga at 1.80 Å (4 O), Ga at 1.81 Å (4 O)", "moved_from_there_Å": 0.17, "spin_in_s,_p_and_d": {"r²SCAN": "0.003 0.049 0.000", "LAK": "0.004 0.055 0.000", "HSE06": "0.003 0.046 0.000"}, "isotropic_coupling_MHz": {"r²SCAN": -29.6, "LAK": -31.0, "HSE06": -26.1}, "principal_values_MHz": {"r²SCAN": [-19.4, -19.6, -49.8], "LAK": [-20.3, -20.6, -52.1], "HSE06": [-16.2, -16.6, -45.5]}}, {"nucleus": "⁶⁷Zn of atom 68", "neighbours": "O at 1.92, 1.99, 2.05 and 2.45 Å; H at 1.72 Å; nearest metal Ga at 2.99 Å", "from_the_defect_Å": 1.72, "in_the_perfect_film": "O at 1.92, 1.98, 2.11, 2.11 and 2.23 Å; nearest metal Ga at 2.92 Å", "moved_from_there_Å": 0.2, "spin_in_s,_p_and_d": {"r²SCAN": "0.003 0.005 0.006", "LAK": "0.003 0.005 0.006", "HSE06": "0.003 0.005 0.004"}, "isotropic_coupling_MHz": {"r²SCAN": 12.3, "LAK": 11.2, "HSE06": 12.1}, "principal_values_MHz": {"r²SCAN": [10.3, 11.1, 15.5], "LAK": [9.3, 10.2, 14.2], "HSE06": [10.3, 11.1, 14.9]}}, {"nucleus": "¹¹⁵In of atom 2", "neighbours": "O at 2.06, 2.14, 2.16, 2.18, 2.29 and 2.42 Å; nearest metal Ga at 3.08 Å", "from_the_defect_Å": 3.84, "in_the_perfect_film": "O at 2.05, 2.14, 2.18, 2.18, 2.30 and 2.38 Å; nearest metal Ga at 3.08 Å", "moved_from_there_Å": 0.13, "spin_in_s,_p_and_d": {"r²SCAN": "0.002 0.003 0.001", "LAK": "0.002 0.003 0.001", "HSE06": "0.002 0.003 0.001"}, "isotropic_coupling_MHz": {"r²SCAN": 54.1, "LAK": 45.0, "HSE06": 41.9}, "principal_values_MHz": {"r²SCAN": [50.3, 50.8, 61.0], "LAK": [41.3, 41.7, 51.9], "HSE06": [38.1, 38.5, 48.9]}}], "ESR_pattern's_standard_deviation_mT": {"whole": {"r²SCAN": 97.9, "LAK": 95.2, "HSE06": 104.9}, "without_the_nucleus_that_adds_most": {"r²SCAN": 63.2, "LAK": 65.3, "HSE06": 63.0}}, "run_times": ["r²SCAN single point with spin, and hyperfine couplings, in VASP (174 atoms): 1,683 s on 16 vCPUs (Intel Xeon).", "LAK single point with spin, and hyperfine couplings, in VASP (174 atoms): 2,309 s on 16 vCPUs (AMD EPYC).", "HSE06 single point with spin, and hyperfine couplings, in VASP (174 atoms): 4,290 s on 32 vCPUs (AMD EPYC)."]}